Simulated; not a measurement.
{"formula": "Cs2UO2Br4", "space_group": "P2_1/c", "property": "phonon spectrum", "method": {"name": "harmonic phonons by finite displacements in r²SCAN+rVV10", "program": "The DFT code for the forces and phonopy 4.13 for the interpolation, with our own scripts for the force constants and sums", "known_error": "In our tests of r²SCAN on insulators without moments, the highest optical frequency at Γ, without any longitudinal shift, was typically 1.3% from the measured one (91 crystals) and the entropy at 298 K 1.2% (62), with nine in ten within about 6 and 4%, but one soft polar mode was 30% too low."}, "notes": ["The force constants are from frozen waves at 8 distinct wavevectors, on a superlattice that is at least 12 Å across.", "The LO–TO splitting is from Born charges and ε∞ found by perturbation theory with r²SCAN.", "The optical frequencies at Γ are without the shift of the longitudinal modes.", "The sums over the modes are given whether or not the crystal survives to each temperature, and leave out anharmonicity and thermal expansion.", "An instability between the calculated wavevectors could be missed, as could a weak one to a uniform strain.", "The Debye temperature is that of a Debye spectrum with the same mean frequency, and can lie far from the usual one, which rests on the sound waves.", "The dispersion's lines are in the reciprocal axes of the conventional cell, and run from Γ up to the wave that doubles the primitive cell. A point with * is interpolated, which is least sure for the lowest branches, and can make a real mode imaginary. At ζ = 0 the longitudinal modes have their shift for that direction.", "Wavevectors q are in the reciprocal axes of the conventional cell.", "The vibrations are calculated without spin–orbit coupling, which can shift them with such heavy atoms.", "The remaining notes are on the crystal's structure and ground state.", "Where empty 5f levels set the gap, that in r²SCAN+rVV10 can be far narrower than a hybrid functional's, and we haven't tested it against measurement.", "With spin–orbit coupling a gap in r²SCAN+rVV10 is usually too narrow, so it needn't be nearer the real one than the gap without."], "structure": {"cell": {"a": 6.372, "b": 9.68, "c": 9.862, "beta": 104.24}, "sites": [["Cs", "4e", 0.3258, 0.1186, 0.6628], ["U", "2a", 0, 0, 0], ["O", "4e", 0.2134, 0.1002, 0.963], ["Br", "4e", 0.1571, 0.0602, 0.2869], ["Br", "4e", 0.2576, 0.7404, 0.5279]], "relaxed_in": "r²SCAN+rVV10", "starting_structure": "a measured one from the Crystallography Open Database"}, "values": {"has_imaginary_modes": false, "highest_frequency_cm-1": 932, "optical_frequencies_at_gamma_cm-1": [29, 30, 32, 34, 36, 38, 42, 45, 46, 49, 49, 54, 55, 56, 60, 61, 61, 62, 63, 66, 68, 75, 76, 79, 81, 82, 83, 83, 85, 95, 96, 141, 154, 166, 166, 170, 172, 175, 176, 186, 187, 189, 193, 241, 242, 249, 253, 830, 831, 912, 916], "highest_longitudinal_frequency_at_gamma_cm-1": 932, "frequencies_at_zone_boundary_cm-1": {"q = (0, 1/2, 0)": [18, 18, 21, 21, 30, 30, 36, 36, 39, 39, 46, 46, 49, 49, 54, 54, 56, 56, 62, 62, 65, 65, 69, 69, 74, 74, 80, 80, 82, 82, 86, 86, 96, 96, 146, 146, 165, 165, 174, 174, 178, 178, 187, 187, 191, 191, 245, 245, 253, 253, 831, 831, 917, 917], "q = (0, 0, 1/2)": [19, 19, 22, 22, 32, 32, 39, 39, 41, 41, 48, 48, 50, 50, 51, 51, 56, 56, 60, 60, 60, 60, 71, 71, 74, 74, 81, 81, 82, 82, 83, 83, 96, 96, 146, 146, 166, 166, 171, 171, 182, 182, 187, 187, 191, 191, 243, 243, 258, 258, 831, 831, 914, 914], "q = (0, 1/2, 1/2)": [22, 22, 27, 27, 27, 27, 38, 38, 42, 42, 49, 49, 49, 49, 52, 52, 56, 56, 56, 56, 64, 64, 67, 67, 76, 76, 77, 77, 84, 84, 85, 85, 96, 96, 147, 147, 167, 167, 167, 167, 183, 183, 187, 187, 191, 191, 241, 241, 258, 258, 831, 831, 915, 915], "q = (1/2, 0, 0)": [23, 23, 27, 28, 30, 36, 37, 42, 45, 46, 47, 49, 49, 50, 51, 54, 55, 58, 61, 62, 63, 66, 68, 70, 71, 76, 76, 80, 80, 81, 84, 86, 94, 94, 146, 150, 165, 166, 166, 170, 179, 181, 183, 185, 190, 194, 245, 246, 248, 250, 833, 834, 917, 923], "q = (1/2, 0, 1/2)": [23, 23, 32, 32, 35, 35, 39, 39, 43, 43, 46, 46, 50, 50, 54, 54, 59, 59, 60, 60, 65, 65, 70, 70, 72, 72, 76, 76, 80, 80, 86, 86, 94, 94, 147, 147, 165, 165, 173, 173, 175, 175, 185, 185, 192, 192, 246, 246, 250, 250, 834, 834, 920, 920], "q = (1/2, 1/2, 1/2)": [24, 24, 31, 31, 35, 35, 39, 39, 43, 43, 49, 49, 50, 50, 55, 55, 55, 55, 62, 62, 64, 64, 67, 67, 75, 75, 76, 76, 81, 81, 84, 84, 93, 93, 147, 147, 167, 167, 170, 170, 176, 176, 184, 184, 192, 192, 245, 245, 251, 251, 836, 836, 919, 919], "q = (1/2, 1/2, 0)": [26, 26, 29, 29, 34, 34, 39, 39, 44, 44, 47, 47, 49, 49, 51, 51, 58, 58, 59, 59, 65, 65, 71, 71, 72, 72, 77, 77, 81, 81, 86, 86, 93, 93, 148, 148, 165, 165, 171, 171, 176, 176, 185, 185, 192, 192, 246, 246, 249, 249, 834, 834, 920, 920]}, "dispersion_cm-1": {"(ζ, 0, 0)": {"ζ = 0": [0, 0, 0, 29, 30, 32, 34, 36, 38, 42, 45, 46, 49, 49, 55, 56, 56, 60, 61, 61, 62, 63, 68, 72, 75, 76, 79, 81, 82, 83, 85, 85, 95, 99, 141, 154, 165, 166, 170, 175, 175, 181, 186, 187, 189, 193, 242, 246, 249, 253, 830, 831, 912, 928], "ζ = 1/4*": [13, 16, 27, 30, 32, 33, 34, 37, 39, 44, 48, 48, 49, 50, 51, 55, 56, 57, 59, 62, 64, 65, 70, 71, 72, 76, 78, 79, 82, 82, 83, 86, 95, 97, 143, 152, 164, 166, 169, 172, 177, 181, 185, 186, 189, 193, 244, 246, 248, 251, 832, 832, 914, 925], "ζ = 1/2": [23, 23, 27, 28, 30, 36, 37, 42, 45, 46, 47, 49, 49, 50, 51, 54, 55, 58, 61, 62, 63, 66, 68, 70, 71, 76, 76, 80, 80, 81, 84, 86, 94, 94, 146, 150, 165, 166, 166, 170, 179, 181, 183, 185, 190, 194, 245, 246, 248, 250, 833, 834, 917, 923]}, "(0, ζ, 0)": {"ζ = 0": [0, 0, 0, 30, 30, 32, 35, 36, 38, 42, 45, 47, 49, 49, 54, 55, 59, 60, 61, 61, 63, 64, 66, 71, 75, 76, 79, 81, 82, 83, 85, 86, 95, 97, 141, 154, 165, 166, 172, 173, 176, 183, 186, 187, 189, 193, 241, 248, 249, 257, 830, 831, 916, 918], "ζ = 1/4*": [8, 11, 17, 26, 29, 31, 34, 36, 39, 41, 46, 48, 48, 49, 52, 53, 57, 59, 61, 62, 64, 66, 67, 69, 75, 75, 79, 80, 82, 83, 85, 86, 95, 97, 142, 152, 165, 166, 174, 174, 176, 181, 187, 187, 190, 192, 242, 247, 250, 256, 830, 831, 916, 918], "ζ = 1/2": [18, 18, 21, 21, 30, 30, 36, 36, 39, 39, 46, 46, 49, 49, 54, 54, 56, 56, 62, 62, 65, 65, 69, 69, 74, 74, 80, 80, 82, 82, 86, 86, 96, 96, 146, 146, 165, 165, 174, 174, 178, 178, 187, 187, 191, 191, 245, 245, 253, 253, 831, 831, 917, 917]}, "(0, 0, ζ)": {"ζ = 0": [0, 0, 0, 29, 30, 32, 34, 36, 38, 42, 45, 46, 49, 49, 55, 55, 56, 61, 61, 61, 62, 64, 68, 72, 76, 78, 79, 81, 82, 83, 83, 85, 95, 95, 141, 154, 165, 166, 170, 172, 175, 186, 187, 188, 189, 193, 242, 243, 253, 261, 830, 831, 912, 917], "ζ = 1/4*": [10, 11, 22, 26, 30, 31, 33, 36, 41, 42, 47, 47, 49, 50, 53, 54, 57, 58, 59, 61, 61, 64, 70, 72, 74, 75, 80, 81, 82, 82, 83, 84, 95, 96, 142, 151, 166, 167, 170, 172, 177, 186, 187, 187, 190, 192, 242, 243, 254, 260, 831, 831, 912, 916], "ζ = 1/2": [19, 19, 22, 22, 32, 32, 39, 39, 41, 41, 48, 48, 50, 50, 51, 51, 56, 56, 60, 60, 60, 60, 71, 71, 74, 74, 81, 81, 82, 82, 83, 83, 96, 96, 146, 146, 166, 166, 171, 171, 182, 182, 187, 187, 191, 191, 243, 243, 258, 258, 831, 831, 914, 914]}}, "density_of_states": {"bin_width_cm-1": 50, "percent_of_modes": [24, 39, 3, 19, 4, 3, 0, 0, 0, 0, 0, 0, 0, 0, 0, 0, 4, 0, 4]}, "mean_frequency_cm-1": 158, "mean_frequency_by_element_cm-1": {"Cs": 55, "U": 130, "O": 409, "Br": 91}, "debye_temperature_of_the_mean_frequency_K": 303, "widest_gap_cm-1": 569, "branch_groups": [{"branches": 32, "range_cm-1": [0, 86], "kinetic_energy_percent": {"Br": 49, "Cs": 37, "U": 11}}, {"branches": 2, "range_cm-1": [93, 99], "kinetic_energy_percent": {"Br": 67, "U": 23}}, {"branches": 2, "range_cm-1": [141, 154], "kinetic_energy_percent": {"Br": 99}}, {"branches": 10, "range_cm-1": [164, 194], "kinetic_energy_percent": {"Br": 48, "O": 40, "U": 11}}, {"branches": 4, "range_cm-1": [241, 261], "kinetic_energy_percent": {"O": 84, "U": 15}}, {"branches": 2, "range_cm-1": [830, 836], "kinetic_energy_percent": {"O": 100}}, {"branches": 2, "range_cm-1": [912, 932], "kinetic_energy_percent": {"O": 88, "U": 12}}], "zero_point_energy_meV_per_atom": 29.3, "vibrational_free_energy_meV_per_atom": {"50 K": 27, "100 K": 18, "200 K": -13, "298 K": -56, "600 K": -227, "1000 K": -514}, "vibrational_entropy_J_per_K_mol_atoms": {"50 K": 11.2, "100 K": 22.5, "200 K": 36.8, "298 K": 45.7, "600 K": 62.3, "1000 K": 74.8}, "isochoric_heat_capacity_J_per_K_mol_atoms": {"50 K": 13.5, "100 K": 18.8, "200 K": 21.9, "298 K": 23.0, "600 K": 24.2, "1000 K": 24.7}, "isochoric_specific_heat_at_298_K_J_per_g_K": 0.242, "mean_on_site_force_constant_N_per_m": {"Cs": 26, "U": 686, "O": 252, "Br": 51}, "rms_displacement_along_one_axis_at_298_K_Å": {"Cs": 0.177, "U": 0.143, "O": 0.179, "Br": 0.186}, "rms_displacement_along_one_axis_at_0_K_Å": {"Cs": 0.052, "U": 0.037, "O": 0.072, "Br": 0.058}, "rms_displacement_by_axis_at_298_K_Å": {"Cs": {"a": 0.179, "b": 0.187, "c": 0.164}, "U": {"a": 0.146, "b": 0.149, "c": 0.133}, "O": {"a": 0.168, "b": 0.189, "c": 0.174}, "Br": {"a": 0.195, "b": 0.182, "c": 0.185}}}, "ground_state": {"method": "r²SCAN+rVV10", "program": "dft", "energy_above_hull_meV_per_atom": 0, "magnetic_order": "none"}, "notes_on_the_results": {"notes": ["The zone's boundary is listed only where a wave doubles the cell. The softest mode there has 42% of its kinetic energy on Br, 32% on Cs and 23% on U, and moves the atoms mostly along a."]}, "run_times": {"this_property": ["r²SCAN+rVV10 single point, 132 runs: from 9 s (18 atoms, 48 k-points) to 62 s (36 atoms, 24 k-points) on 16 vCPUs, summing to 63 min.", "r²SCAN DFPT permittivity and Born charges with their ground state (18 atoms, 36 k-points, 4×4×4 k-mesh for the field's response in a reduced basis): 3.5 min on 16 vCPUs (AMD EPYC).", "phonopy, phonon spectrum and thermal properties from given force constants (18 atoms): 4 s on 4 vCPUs (AMD EPYC).", "phonopy, phonon density of states from given force constants (18 atoms): 3 s on 4 vCPUs (AMD EPYC).", "phonopy, phonon dispersion from given force constants (18 atoms): 2 s on 4 vCPUs (AMD EPYC).", "Together these used 18 vCPU-hours."]}}